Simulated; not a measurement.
{"title": "Diffusion of W through TaB₂, by Ta vacancies", "series": ["Guests in TaB₂, on the Ta site", "W in conducting borides, oxides and phosphides, on a metal's site"], "method": "Plane-wave PAW DFT in our DFT code, in a neutral periodic cell of the ideal crystal, of fixed size, at 0 K, with no zero-point energy or spin–orbit coupling. The learned potential PET-OMat-S 1.0 proposed starting structures, and gives none of the values. r²SCAN relaxed them with quicker settings: a 2×2×2 k-mesh, a smearing of 0.2 eV, coarser grids, larger cores for a host's late metals, and plane waves that fade out around 390 eV. r²SCAN's energies are single points at those structures, on a 6×6×5 mesh (interpolated from a coarser one) with that cutoff at 390 eV and a search for lower electronic and magnetic states, and are extrapolated from a smearing of 0.1 eV to none. PBEsol, RPBE and optB86b-vdW gave single points on the coarse mesh, with spin only where r²SCAN has moments and with those structures stretched to each one's own lattice, and take r²SCAN's correction for the mesh. HSE06 did likewise at r²SCAN's lattice, for r²SCAN's lowest form and highest saddle alone, though a hybrid on so coarse a mesh is unreliable in a conductor. Tantalum has 13 valence electrons.", "search": "The potential found 12 forms and tried 78 paths between them. r²SCAN then made 12 relaxations, screened the saddles that could matter by single points, and made 5 climbing-image elastic bands, from bent starts. No saddle's vibrations were calculated. The search allows one vacancy, within 5.6 Å of the guest, and at most one host atom on a wrong site, so it leaves out clusters of vacancies. This is diffusion through the perfect lattice, while in a real film grain boundaries are often much faster.", "definitions": "The migration barrier is the highest saddle of the lowest path found on which the guest can travel without end, over the defect's lowest form. The pair has to travel as a whole, so the vacancy must also get round the guest, or leave it and come back. A binding energy is positive where the two attract. The activation energies are the highest saddle over the lone guest on its site, with and without the cost of making the vacancy, and hold at low temperature while few guests are paired. But where a vacancy costs less than the binding energy, most guests on these sites are paired in equilibrium, so the one with equilibrium vacancies counts from the pair, and equals the migration barrier. Clusters aren't allowed for. A guest that prefers another sort of site has to pay that difference too. A removed host atom joins its own pure element (body-centred cubic Ta; α-rhombohedral B), so energies for different sites aren't for one equilibrium. A relaxation volume is by how much the defect would swell the crystal at a fixed shape (which the bulk modulus also assumes), and directions are on the conventional cell's three axes.", "known_errors": "Against measurements, the main method's activation energies with equilibrium vacancies, taken at a pure element's chemical potential or midway between the two and not at these records' narrower limits, were 51% off on average (2.25 eV, and at worst 101% too high, for Mo in MoSi₂) for 10 cases in TiC, ZrC, NbC, NiAl, MoSi₂, TiSi₂, CoSi₂ and TiN, and 9 were too high. That misses our mark for the values. The other functionals erred alike. The cell's size and the search's limits explain a part. The rest, which wasn't tested, is probably that real samples are off stoichiometry, and diffuse by clusters of defects or along boundaries. So diffusion in a real film may be many decades faster. The barrier wasn't checked apart from the other terms. In tests, a final mesh 1.6 times as dense moved 9 barriers by 0.01 eV on average (0.4% of their size, and 0.03 eV at most), and 21 vacancies' formation energies by 0.03 eV on average (1.4% of their size, and 0.13 eV at most). Cells of twice the size moved 14 barriers by 0.09 eV on average (3.0% of their size, and 0.39 eV at most), and 12 vacancies' formation energies by 0.07 eV on average (2.3% of their size, and 0.29 eV at most). VASP in our DFT code's place moved 7 barriers by 0.01 eV on average (0.3% of their size, and 0.02 eV at most), and 4 vacancies' formation energies by 0.01 eV on average (0.3% of their size, and 0.02 eV at most). The search can miss a lower path or form. Of 53 routes that a test searched again, twice as hard and with other potentials, 4 ended with a saddle or a resting form over 0.1 eV lower, and 2 with one that much higher, by up to 23% of the barrier. Binding energies are less sure in proportion. The denser mesh moved 7 of them by 0.03 eV on average (9% of their size, and 0.06 eV at most), and the larger cells moved 10 by 0.04 eV (10%, and 0.14 eV at most).", "host": {"name": "TaB₂", "structure": "AlB₂ type", "space_group": "P6/mmm (191)", "r²SCAN lattice constants, Å": [3.09, 3.09, 3.304], "r²SCAN bulk modulus, GPa": 315, "supercell": "192 sites, at least 12.36 Å from their images", "formation energy, eV per atom": {"r²SCAN": -0.68, "PBEsol": -0.71, "RPBE": -0.63, "optB86b-vdW": -0.66}, "r²SCAN mean Bader charges, e": {"Ta": 1.53, "B": -0.76}}, "values": {"migration barrier, eV": {"r²SCAN": 5.69, "PBEsol": 5.99, "RPBE": 5.45, "optB86b-vdW": 5.61, "HSE06": 5.85}, "vacancy's formation energy, eV": {"against pure Ta": {"r²SCAN": 0.17, "PBEsol": 0.76, "RPBE": 0.18, "optB86b-vdW": 0.42}}, "binding energy of the lowest pair, eV": {"r²SCAN": 0.12, "PBEsol": 0.17, "RPBE": 0.12, "optB86b-vdW": 0.14}, "activation energy at a fixed concentration of vacancies, eV": {"r²SCAN": 5.57, "PBEsol": 5.83, "RPBE": 5.33, "optB86b-vdW": 5.46}, "r²SCAN binding energy of a pair 5.35 Å apart, partly with the quicker settings, eV": 0.01, "the path's highest hop that moves the guest": {"in which": "the guest moves 3.05 Å", "its top over the lowest pair, eV": {"r²SCAN": 5.13, "PBEsol": 5.49, "RPBE": 4.97, "optB86b-vdW": 5.14}}, "directions": "That barrier is for travel within the (0 0 1) plane or any equivalent. A vacancy that goes further than 5.6 Å from the guest wasn't tried, and might open more directions at that barrier.", "migration barrier in all three dimensions (an upper bound), eV": {"r²SCAN": 8.17, "PBEsol": 8.59, "RPBE": 7.72, "optB86b-vdW": 8.11}, "agreement": "r²SCAN, PBEsol, RPBE and optB86b-vdW put the migration barrier from 5.45 to 5.99 eV, a spread of 9% of r²SCAN's value."}, "rates": {"about": "Each is log₁₀ of a rate in s⁻¹, as ν exp(−E/kT) with that functional's energy. ν is 4 THz, the frequency in a sine-shaped well of the limiting hop's r²SCAN height, length and mass. That leaves out the entropy and the number of equivalent hops, which can add two or more decades, and an error of 0.1 eV is 0.75 decades at 400 °C.", "one pair's passages over the highest saddle": {"100 °C": {"r²SCAN": -64.3, "PBEsol": -68.4, "RPBE": -61.0, "optB86b-vdW": -63.1}, "400 °C": {"r²SCAN": -30.0, "PBEsol": -32.3, "RPBE": -28.2, "optB86b-vdW": -29.4}, "800 °C": {"r²SCAN": -14.1, "PBEsol": -15.5, "RPBE": -13.0, "optB86b-vdW": -13.7}}}, "the lowest form, in r²SCAN": {"form": "The guest is on a site of Ta, 0.05 Å from its centre. Empty site: Ta (3.3 Å from the guest).", "guest's nearest atoms' distances, Å": {"B": [2.4, 2.41, 2.41, 2.41, 2.41, 2.41, 2.45, 2.45, 2.45, 2.45, 2.45, 2.45], "Ta": [3.08, 3.09, 3.09, 3.09, 3.09, 3.09]}, "guest's Bader charge, e": 1.05, "guest's Bader volume, Å³": 12.7, "guest's moment, μB": 0.0, "relaxation volume, Å³": -5.7, "atoms around the guest (x y z from it, Å)": "B 1.51 0.87 -1.65; B 1.51 -0.87 -1.65; B -1.51 0.87 -1.65; B 0.00 1.75 -1.65; B -1.51 -0.87 -1.65; B 0.00 -1.75 -1.65; B 1.53 0.89 1.70; B 1.53 -0.89 1.70; B 0.00 1.77 1.70; B -1.54 0.89 1.70; B 0.00 -1.77 1.70; B -1.54 -0.89 1.70; Ta 1.54 2.67 0.05; Ta 1.54 -2.67 0.05; Ta -1.54 2.67 0.05; Ta -1.54 -2.67 0.05; Ta 3.09 0.00 0.05; Ta -3.09 0.00 0.05; Ta 0.00 0.00 3.40"}, "the highest saddle, in r²SCAN": {"on a hop in which": "an atom of Ta moves 3.06 Å", "that atom's nearest atoms' distances, Å": {"B": [2.09, 2.09, 2.25, 2.25, 2.51, 2.51, 2.51, 2.51], "W": [2.59]}, "guest's nearest atoms' distances, Å": {"B": [2.23, 2.23, 2.32, 2.32, 2.33, 2.34, 2.52, 2.53, 2.54, 2.54], "Ta": [2.59, 2.87, 2.88]}, "guest's Bader charge, e": 0.81, "guest's Bader volume, Å³": 12.5, "guest's moment, μB": 0.0, "relaxation volume, Å³": 3.3, "atoms around the guest (x y z from it, Å)": "B -1.27 0.72 1.68; B -1.27 0.72 -1.69; B 0.30 1.58 1.67; B 0.30 1.58 -1.68; B -1.23 -1.07 1.67; B -1.22 -1.07 -1.68; B 1.86 0.60 1.59; B 1.86 0.60 -1.60; B 0.40 -1.94 1.59; B 0.40 -1.94 -1.60; Ta 2.24 -1.30 0.00; Ta -1.29 2.56 0.00; Ta -2.87 -0.18 0.00; B 1.87 -1.09 2.04; B 1.87 -1.09 -2.05; Ta 1.84 2.45 0.00; Ta -1.20 -2.83 0.00; Ta 0.29 -0.18 3.39; Ta 0.29 -0.18 -3.40"}, "path": {"about": "Energies here are r²SCAN's with the quicker settings, over form A, which is the lowest with the final ones. These hops can be repeated without end, and each round advances the guest by 1.55 Å along [1 0 0] on average.", "forms": {"A": {"energy, eV": 0.0, "form": "The guest is on a site of Ta, 0.05 Å from its centre. Empty site: Ta (3.3 Å from the guest)."}, "B": {"energy, eV": 0.02, "form": "The guest is on a site of Ta, 0.02 Å from its centre. Empty site: Ta (3.1 Å from the guest)."}}, "hops": [{"from": "B", "to": "B", "in which": "an atom of Ta moves 3.06 Å", "top, eV": 5.6}, {"from": "B", "to": "B", "in which": "the guest moves 3.05 Å", "top, eV": 5.02}]}, "notes_on_the_results": {"doubts": ["In r²SCAN this ideal crystal would gain by forming vacancies at any chemical potentials, so a real one probably differs from it, and nothing is given for an equilibrium."]}, "run_times": ["r²SCAN relaxation of the perfect supercell, in our DFT code (192 atoms): 106 s on 16 vCPUs (AMD EPYC).", "r²SCAN single points at the full cutoff, on the fine mesh with a search for lower electronic states, and on the coarse mesh, in our DFT code, 7 runs (191 to 192 atoms): 597 to 1,533 s each on 16 vCPUs (AMD EPYC, AMD EPYC 9755, Intel Xeon).", "single points in PBEsol, RPBE, optB86b-vdW, in our DFT code, 4 runs (191 to 192 atoms): 184 to 2,582 s each on 8 vCPUs (AMD EPYC, Intel Xeon).", "relaxations of a reference crystal or molecule in each functional, in our DFT code, 8 runs (1 to 36 atoms): 4 to 49 s each on 8 vCPUs (AMD EPYC).", "a search for forms and paths with the learned potential PET-OMat-S 1.0, which only proposes structures (191 atoms): 1,568 s on 8 vCPUs (Intel Xeon).", "a stretch of the search for the lowest path, which is many r²SCAN relaxations and elastic bands, in our DFT code, 4 runs (191 atoms): 1,816 to 5,070 s each on 16 vCPUs (AMD EPYC, Intel Xeon).", "r²SCAN single points at the full cutoff, on the fine mesh with a search for lower electronic states, and on the coarse mesh, in our DFT code (191 atoms): 1,933 s on 32 vCPUs (AMD EPYC 9755).", "single points in HSE06, in our DFT code (191 atoms): 67 s on one H100.", "a search for single sites' forms with the learned potential PET-OMat-S 1.0, which only proposes structures, 2 runs (191 to 192 atoms): 49 to 785 s each on 4 vCPUs (AMD EPYC).", "r²SCAN relaxations of one site, in our DFT code, 2 runs (191 to 192 atoms): 107 to 419 s each on 8 vCPUs (AMD EPYC)."]}